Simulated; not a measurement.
{"material": "Ge/In₀.₁₂₅Al₀.₅Ga₀.₃₇₅As on Ge(110)", "family": "junctions between semiconductors of different families", "design": {"substrate": "Ge", "face": "110", "first": "Ge", "second": "In0.125Al0.5Ga0.375As"}, "junction": "Ge/In₀.₁₂₅Al₀.₅Ga₀.₃₇₅As on Ge(110)", "substrate": "Ge", "face": "110", "method": "VASP. Each layer is strained to the substrate's lattice and relaxed in r²SCAN+rVV10. Its band edges are HSE06's, plus the shift that spin–orbit coupling gives the valence edge in r²SCAN. A superlattice of the two, relaxed in r²SCAN, lines them up. An alloy's conduction edge is the centre of its lowest unfolded valley. Its valence edge comes from the centre of its cell's three top levels, split again by the standard three-band formula, with its parents' calculated splitting under this strain and the cell's own strength of spin–orbit coupling.", "check_against_measurements": {"summary": "Against 14 measured junctions between families, the barrier for holes missed by 0.38 eV on average and by up to 0.75. Ten have germanium or its tin alloy as one side, six of them from one laboratory, and all ten steps came out too large in size. Only two join a III–V to a II–VI, and both came out about 0.2 eV too small. The other two, with silicon and copper chloride, came out 0.6 eV too small, and silicon-rich layers were left out of these rules after that was seen. Ten were measured on (001), where the offset depends on the interface's make-up, and all were calculated on (110). Barriers for electrons missed by 0.34 on average, their changes were no better than predicting none, and the gaps weren't scored.", "properties": {"barrier for holes": {"bar": "missed, with values 0.38 eV off on average against a bar of 0.34, though its error in a change is 0.17 where predicting no change has 0.49", "least_change_taken_as_resolved": "0.65 eV"}}, "failed": {"barrier for electrons": "an error in a change of 0.34 eV, against a bar of 0.17 and 0.33 for predicting no change"}}, "limits": "The atoms are at rest and the interfaces abrupt. Each layer is taken as coherent and uniform, whether or not it could be grown so. This method's gaps are mostly too small, by up to about 0.3 eV in cubic III–V compounds, 0.5 in cubic II–VI ones and 0.9 in ZnO, so it can close a narrow gap that is really open. Real interfaces between families mix and dope each other, which is left out. Against the centre of the top levels in cells of 256 atoms, in r²SCAN without spin–orbit coupling, an alloy's valence edge was mostly within 0.04 eV, but up to 0.12 too low in alloys of very unlike anions, whose highest, partly localised level lay up to 0.18 above it. The small cell also mixes the valleys, so the conduction edge can lie 0.3 eV above the cell's lowest level, and is then uncertain by about 0.1.", "definition": "A barrier is the step in energy that a carrier meets in passing from the first layer into the second, as the mean of the superlattice's two interfaces. For electrons it is the second layer's conduction edge less the first's, and for holes the first layer's valence edge less the second's.", "barriers_eV": {"HSE06": {"electrons": 0.284, "holes": 0.808}, "HSE06 with spin–orbit coupling": {"electrons": 0.284, "holes": 0.815}}, "alignment_as_calculated": "of type I, with both carriers in the first layer, though its smaller barrier is near enough to zero for the method's error to change the type", "first_layer": {"material": "Ge", "cell": "four atoms", "unstrained_a_by_Vegards_law_A": 5.65, "mean_strain_in_plane_percent": 0.0, "strain_along_growth_axis_percent": -0.0, "mean_tensile_stress_in_plane_GPa": -0.1, "mean_bond_lengths_A": {"Ge–Ge": 2.447}, "band_gap_eV": {"HSE06": 0.812, "HSE06 with spin–orbit coupling": 0.716}, "HSE06_valleys_above_conduction_edge_eV": {"L": [-0.0, -0.0, 0.0, 0.0], "Γ": [0.09], "Δ": [0.24, 0.24, 0.24], "X": [0.44, 0.44, 0.44]}, "r2SCAN_splitting_of_top_two_valence_bands_eV": 0.0, "structure_before_relaxing": {"cell_A": [[3.995, 0.0, 0.0], [0.0, 5.65, 0.0], [0.0, 0.0, 3.995]], "symbols": ["Ge", "Ge", "Ge", "Ge"], "positions_A": [[0.0, 0.0, 0.999], [0.0, 1.412, 2.996], [1.998, 2.825, 2.996], [1.998, 4.238, 0.999]]}, "structure_after_relaxing": {"cell_A": [[3.995, 0.0, 0.0], [0.0, 5.65, 0.0], [0.0, 0.0, 3.995]], "symbols": ["Ge", "Ge", "Ge", "Ge"], "positions_A": [[0.0, 0.0, 0.999], [0.0, 1.412, 2.996], [1.998, 2.825, 2.996], [1.998, 4.238, 0.999]]}}, "second_layer": {"material": "In0.125Al0.5Ga0.375As", "cell": "one special quasirandom structure of 32 atoms", "unstrained_a_by_Vegards_law_A": 5.713, "mean_strain_in_plane_percent": -1.1, "strain_along_growth_axis_percent": 0.66, "mean_tensile_stress_in_plane_GPa": -1.7, "mean_bond_lengths_A": {"Al–As": 2.442, "Ga–As": 2.449, "In–As": 2.583}, "band_gap_eV": {"HSE06": 1.904, "HSE06 with spin–orbit coupling": 1.816}, "HSE06_valleys_above_conduction_edge_eV": {"X": [0.1, 0.1, 0.0], "Γ": [0.01], "Δ": [0.18, 0.18, 0.07], "L": [0.38, 0.38, 0.19, 0.23]}, "splitting_of_top_two_valence_bands_from_its_parents_under_this_strain_eV": 0.081, "small_cells_own_highest_level_above_the_valence_edge_eV": -0.001, "structure_before_relaxing": {"cell_A": [[7.99, 0.0, 0.0], [0.0, 11.3, 0.0], [0.0, 0.0, 8.133]], "symbols": ["In", "As", "Al", "As", "Al", "As", "Ga", "As", "Ga", "As", "Ga", "As", "In", "As", "Ga", "As", "Al", "As", "Al", "As", "Al", "As", "Al", "As", "Ga", "As", "Al", "As", "Al", "As", "Ga", "As"], "positions_A": [[0.0, 0.0, 1.017], [0.0, 1.412, 3.05], [1.998, 2.825, 3.05], [1.998, 4.238, 1.017], [0.0, 0.0, 5.083], [0.0, 1.412, 7.117], [1.998, 2.825, 7.117], [1.998, 4.238, 5.083], [0.0, 5.65, 1.017], [0.0, 7.062, 3.05], [1.998, 8.475, 3.05], [1.998, 9.888, 1.017], [0.0, 5.65, 5.083], [0.0, 7.062, 7.117], [1.998, 8.475, 7.117], [1.998, 9.888, 5.083], [3.995, 0.0, 1.017], [3.995, 1.412, 3.05], [5.993, 2.825, 3.05], [5.993, 4.238, 1.017], [3.995, 0.0, 5.083], [3.995, 1.412, 7.117], [5.993, 2.825, 7.117], [5.993, 4.238, 5.083], [3.995, 5.65, 1.017], [3.995, 7.062, 3.05], [5.993, 8.475, 3.05], [5.993, 9.888, 1.017], [3.995, 5.65, 5.083], [3.995, 7.062, 7.117], [5.993, 8.475, 7.117], [5.993, 9.888, 5.083]]}, "structure_after_relaxing": {"cell_A": [[7.99, 0.0, 0.0], [0.0, 11.3, 0.0], [0.0, 0.0, 8.133]], "symbols": ["In", "As", "Al", "As", "Al", "As", "Ga", "As", "Ga", "As", "Ga", "As", "In", "As", "Ga", "As", "Al", "As", "Al", "As", "Al", "As", "Al", "As", "Ga", "As", "Al", "As", "Al", "As", "Ga", "As"], "positions_A": [[-0.001, 0.012, 1.017], [-0.001, 1.49, 3.149], [2.027, 2.828, 3.047], [1.997, 4.232, 1.017], [0.003, 0.005, 5.085], [-0.002, 1.489, 7.022], [2.027, 2.834, 7.119], [2.102, 4.169, 5.08], [0.003, 5.665, 1.013], [-0.002, 7.137, 2.956], [2.028, 8.476, 3.049], [2.1, 9.824, 1.018], [-0.0, 5.657, 5.08], [0.001, 7.135, 7.202], [2.028, 8.48, 7.119], [1.999, 9.879, 5.083], [3.994, 0.011, 1.014], [3.996, 1.38, 3.037], [5.963, 2.833, 3.047], [5.995, 4.233, 1.018], [3.996, 0.001, 5.084], [3.998, 1.383, 7.127], [5.964, 2.838, 7.119], [5.884, 4.167, 5.083], [3.994, 5.656, 1.015], [3.998, 7.031, 3.062], [5.963, 8.482, 3.05], [5.886, 9.822, 1.019], [3.993, 5.658, 5.084], [3.995, 7.032, 7.105], [5.963, 8.481, 7.119], [5.994, 9.88, 5.085]]}}, "superlattice_before_relaxing": {"cell_A": [[7.99, 0.0, 0.0], [0.0, 11.3, 0.0], [0.0, 0.0, 32.246]], "symbols": ["Ge", "Ge", "Ge", "Ge", "Ge", "Ge", "Ge", "Ge", "Ge", "Ge", "Ge", "Ge", "Ge", "Ge", "Ge", "Ge", "Ge", "Ge", "Ge", "Ge", "Ge", "Ge", "Ge", "Ge", "Ge", "Ge", "Ge", "Ge", "Ge", "Ge", "Ge", "Ge", "Ge", "Ge", "Ge", "Ge", "Ge", "Ge", "Ge", "Ge", "Ge", "Ge", "Ge", "Ge", "Ge", "Ge", "Ge", "Ge", "Ge", "Ge", "Ge", "Ge", "Ge", "Ge", "Ge", "Ge", "Ge", "Ge", "Ge", "Ge", "Ge", "Ge", "Ge", "Ge", "In", "As", "Al", "As", "Al", "As", "Ga", "As", "Ga", "As", "Ga", "As", "In", "As", "Ga", "As", "Al", "As", "Al", "As", "Al", "As", "Al", "As", "Ga", "As", "Al", "As", "Al", "As", "Ga", "As", "In", "As", "Al", "As", "Al", "As", "Ga", "As", "Ga", "As", "Ga", "As", "In", "As", "Ga", "As", "Al", "As", "Al", "As", "Al", "As", "Al", "As", "Ga", "As", "Al", "As", "Al", "As", "Ga", "As"], "positions_A": [[7.99, 0.0, 0.999], [7.99, 1.412, 2.996], [1.998, 2.825, 2.996], [1.998, 4.238, 0.999], [7.99, 0.0, 4.994], [7.99, 1.412, 6.992], [1.998, 2.825, 6.992], [1.998, 4.238, 4.994], [7.99, 0.0, 8.989], [7.99, 1.412, 10.987], [1.998, 2.825, 10.987], [1.998, 4.238, 8.989], [7.99, 0.0, 12.984], [7.99, 1.412, 14.982], [1.998, 2.825, 14.982], [1.998, 4.238, 12.984], [7.99, 5.65, 0.999], [7.99, 7.062, 2.996], [1.998, 8.475, 2.996], [1.998, 9.888, 0.999], [7.99, 5.65, 4.994], [7.99, 7.062, 6.992], [1.998, 8.475, 6.992], [1.998, 9.888, 4.994], [7.99, 5.65, 8.989], [7.99, 7.062, 10.987], [1.998, 8.475, 10.987], [1.998, 9.888, 8.989], [7.99, 5.65, 12.984], [7.99, 7.062, 14.982], [1.998, 8.475, 14.982], [1.998, 9.888, 12.984], [3.995, 0.0, 0.999], [3.995, 1.412, 2.996], [5.993, 2.825, 2.996], [5.993, 4.238, 0.999], [3.995, 0.0, 4.994], [3.995, 1.412, 6.992], [5.993, 2.825, 6.992], [5.993, 4.238, 4.994], [3.995, 0.0, 8.989], [3.995, 1.412, 10.987], [5.993, 2.825, 10.987], [5.993, 4.238, 8.989], [3.995, 0.0, 12.984], [3.995, 1.412, 14.982], [5.993, 2.825, 14.982], [5.993, 4.238, 12.984], [3.995, 5.65, 0.999], [3.995, 7.062, 2.996], [5.993, 8.475, 2.996], [5.993, 9.888, 0.999], [3.995, 5.65, 4.994], [3.995, 7.062, 6.992], [5.993, 8.475, 6.992], [5.993, 9.888, 4.994], [3.995, 5.65, 8.989], [3.995, 7.062, 10.987], [5.993, 8.475, 10.987], [5.993, 9.888, 8.989], [3.995, 5.65, 12.984], [3.995, 7.062, 14.982], [5.993, 8.475, 14.982], [5.993, 9.888, 12.984], [7.989, 0.012, 16.998], [7.989, 1.49, 19.129], [2.027, 2.828, 19.027], [1.997, 4.232, 16.997], [0.003, 0.005, 21.066], [7.989, 1.489, 23.003], [2.027, 2.834, 23.099], [2.102, 4.169, 21.061], [0.003, 5.665, 16.994], [7.989, 7.137, 18.937], [2.028, 8.476, 19.03], [2.1, 9.824, 16.998], [7.99, 5.657, 21.061], [0.001, 7.135, 23.183], [2.028, 8.48, 23.099], [1.999, 9.879, 21.064], [3.994, 0.011, 16.994], [3.996, 1.38, 19.018], [5.963, 2.833, 19.028], [5.995, 4.233, 16.998], [3.996, 0.001, 21.065], [3.998, 1.383, 23.107], [5.964, 2.838, 23.1], [5.884, 4.167, 21.063], [3.994, 5.656, 16.995], [3.998, 7.031, 19.043], [5.963, 8.482, 19.031], [5.886, 9.822, 16.999], [3.993, 5.658, 21.064], [3.995, 7.032, 23.085], [5.963, 8.481, 23.1], [5.994, 9.88, 21.065], [7.989, 0.012, 25.13], [7.989, 1.49, 27.262], [2.027, 2.828, 27.16], [1.997, 4.232, 25.13], [0.003, 0.005, 29.199], [7.989, 1.489, 31.136], [2.027, 2.834, 31.232], [2.102, 4.169, 29.193], [0.003, 5.665, 25.127], [7.989, 7.137, 27.07], [2.028, 8.476, 27.163], [2.1, 9.824, 25.131], [7.99, 5.657, 29.193], [0.001, 7.135, 31.316], [2.028, 8.48, 31.232], [1.999, 9.879, 29.197], [3.994, 0.011, 25.127], [3.996, 1.38, 27.151], [5.963, 2.833, 27.161], [5.995, 4.233, 25.131], [3.996, 0.001, 29.198], [3.998, 1.383, 31.24], [5.964, 2.838, 31.233], [5.884, 4.167, 29.196], [3.994, 5.656, 25.128], [3.998, 7.031, 27.175], [5.963, 8.482, 27.164], [5.886, 9.822, 25.132], [3.993, 5.658, 29.197], [3.995, 7.032, 31.218], [5.963, 8.481, 31.232], [5.994, 9.88, 29.198]]}, "superlattice_after_relaxing": {"cell_A": [[7.99, 0.0, 0.0], [0.0, 11.3, 0.0], [0.0, 0.0, 32.246]], "symbols": ["Ge", "Ge", "Ge", "Ge", "Ge", "Ge", "Ge", "Ge", "Ge", "Ge", "Ge", "Ge", "Ge", "Ge", "Ge", "Ge", "Ge", "Ge", "Ge", "Ge", "Ge", "Ge", "Ge", "Ge", "Ge", "Ge", "Ge", "Ge", "Ge", "Ge", "Ge", "Ge", "Ge", "Ge", "Ge", "Ge", "Ge", "Ge", "Ge", "Ge", "Ge", "Ge", "Ge", "Ge", "Ge", "Ge", "Ge", "Ge", "Ge", "Ge", "Ge", "Ge", "Ge", "Ge", "Ge", "Ge", "Ge", "Ge", "Ge", "Ge", "Ge", "Ge", "Ge", "Ge", "In", "As", "Al", "As", "Al", "As", "Ga", "As", "Ga", "As", "Ga", "As", "In", "As", "Ga", "As", "Al", "As", "Al", "As", "Al", "As", "Al", "As", "Ga", "As", "Al", "As", "Al", "As", "Ga", "As", "In", "As", "Al", "As", "Al", "As", "Ga", "As", "Ga", "As", "Ga", "As", "In", "As", "Ga", "As", "Al", "As", "Al", "As", "Al", "As", "Al", "As", "Ga", "As", "Al", "As", "Al", "As", "Ga", "As"], "positions_A": [[7.99, 0.031, 1.027], [7.987, 1.516, 2.975], [1.994, 2.931, 2.985], [1.997, 4.276, 0.941], [7.989, 0.091, 4.967], [7.989, 1.506, 6.965], [1.998, 2.917, 6.99], [1.996, 4.328, 4.992], [7.989, 0.092, 8.957], [7.989, 1.491, 10.955], [1.995, 2.907, 10.993], [1.997, 4.326, 8.994], [7.99, 0.097, 12.96], [7.989, 1.534, 14.924], [2.02, 2.892, 14.945], [2.003, 4.346, 12.978], [7.985, 5.684, 1.04], [7.991, 7.151, 2.997], [1.996, 8.565, 2.99], [2.005, 9.933, 0.969], [7.989, 5.74, 4.993], [7.989, 7.155, 6.986], [1.998, 8.567, 6.992], [1.997, 9.976, 4.989], [7.989, 5.742, 8.981], [7.989, 7.158, 10.974], [1.994, 8.575, 10.997], [1.996, 9.981, 8.99], [7.989, 5.747, 12.964], [7.991, 7.077, 15.005], [2.011, 8.47, 14.954], [2.001, 9.982, 13.01], [3.994, 0.037, 1.044], [3.997, 1.529, 2.984], [5.995, 2.94, 2.982], [5.994, 4.266, 0.927], [3.995, 0.093, 4.973], [3.994, 1.503, 6.977], [5.99, 2.918, 6.991], [5.993, 4.328, 4.993], [3.994, 0.092, 8.977], [3.994, 1.495, 10.98], [5.993, 2.907, 10.994], [5.991, 4.327, 8.995], [3.994, 0.104, 12.993], [3.993, 1.45, 15.032], [5.969, 2.892, 14.946], [5.984, 4.346, 12.979], [4.0, 5.683, 1.004], [3.993, 7.154, 2.969], [5.993, 8.564, 2.99], [5.983, 9.934, 0.969], [3.994, 5.739, 4.97], [3.994, 7.151, 6.972], [5.99, 8.566, 6.991], [5.991, 9.975, 4.989], [3.994, 5.743, 8.976], [3.994, 7.168, 10.967], [5.994, 8.575, 10.996], [5.992, 9.981, 8.989], [3.994, 5.751, 12.951], [3.994, 7.05, 15.009], [5.979, 8.468, 14.95], [5.988, 9.982, 13.009], [7.988, -0.004, 16.981], [7.991, 1.393, 19.17], [2.029, 2.722, 19.046], [1.998, 4.183, 17.047], [0.003, -0.088, 21.099], [7.991, 1.396, 23.031], [2.031, 2.742, 23.101], [2.105, 4.08, 21.065], [0.003, 5.623, 16.955], [7.992, 7.049, 18.94], [2.034, 8.381, 19.05], [2.085, 9.765, 17.03], [7.991, 5.57, 21.064], [0.002, 7.043, 23.191], [2.029, 8.389, 23.103], [2.0, 9.792, 21.076], [3.996, -0.045, 16.992], [3.997, 1.274, 19.049], [5.963, 2.724, 19.044], [5.994, 4.185, 17.046], [3.998, -0.094, 21.091], [4.002, 1.294, 23.12], [5.967, 2.746, 23.099], [5.884, 4.077, 21.065], [3.995, 5.624, 16.996], [4.004, 6.943, 19.08], [5.968, 8.387, 19.05], [5.901, 9.76, 17.028], [3.995, 5.567, 21.091], [3.997, 6.942, 23.106], [5.965, 8.389, 23.104], [5.996, 9.792, 21.075], [7.989, -0.071, 25.167], [7.989, 1.417, 27.3], [2.029, 2.747, 27.155], [1.999, 4.141, 25.126], [0.003, -0.097, 29.214], [7.996, 1.348, 31.206], [2.01, 2.778, 31.26], [2.098, 4.073, 29.19], [0.004, 5.57, 25.129], [7.99, 7.042, 27.072], [2.032, 8.379, 27.146], [2.101, 9.737, 25.128], [7.991, 5.572, 29.207], [-0.001, 7.112, 31.303], [2.018, 8.496, 31.254], [1.997, 9.79, 29.159], [3.995, -0.078, 25.136], [3.996, 1.3, 27.152], [5.961, 2.751, 27.15], [5.996, 4.141, 25.123], [3.993, -0.1, 29.179], [3.989, 1.324, 31.203], [5.979, 2.754, 31.225], [5.887, 4.075, 29.184], [3.996, 5.562, 25.141], [4.0, 6.932, 27.187], [5.964, 8.384, 27.149], [5.886, 9.734, 25.131], [3.99, 5.565, 29.216], [3.995, 7.035, 31.193], [5.971, 8.498, 31.256], [5.994, 9.794, 29.16]]}, "run_times": ["r²SCAN+rVV10 relaxation of a strained layer in VASP, 2 runs (4 to 32 atoms): 65 to 1,370 s each on 16 vCPUs (AMD EPYC, Intel Xeon).", "r²SCAN and HSE06 levels of a strained layer in VASP, 2 runs (4 to 32 atoms): 246 to 1,141 s each on 16 vCPUs (AMD EPYC, Intel Xeon).", "r²SCAN levels of a strained layer, without and with spin–orbit coupling, in VASP, 2 runs (4 to 32 atoms): 62 to 645 s each on 16 vCPUs (AMD EPYC, Intel Xeon).", "r²SCAN relaxation of the superlattice in VASP (128 atoms): 2,627 s on 60 vCPUs (Intel Xeon)."]}